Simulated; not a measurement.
{"series": "Selective deposition: Ta(NMe₂)₅ [pentakis(dimethylamido)tantalum], with no inhibitor, on two surfaces. The first is each member in turn, and the second is amorphous SiO₂ with 4.1 OH per nm²", "what_changes": "the first surface", "about": "These values are gathered from the members' own records, and the series may have further members that aren't given here. A pair of members is compared in the methods that have both. The methods disagree on it if two put it in opposite orders, each by more than any stated margin, and it's otherwise too close to tell if one is within that margin. Signs are counted likewise. A percentage is null where the mean size is within the margin. Agreement between methods doesn't show that they're right.", "quantities": [{"quantity": "log₁₀ of the precursor's uptake on the first surface over that on the second, at 250 °C", "methods_and_checks": ["Plane-wave PAW DFT, on periodic slabs. Learned potentials quenched any glass and proposed the poses and paths, and r²SCAN+rVV10 refined the lowest, so it gives the structures, bond lengths and charges. The other functionals' energies are single points on those structures, with hybrids only where the slab has a gap. A lower pose or path may exist, and only a few sorts of first reaction were searched. Rates are by transition-state theory, with the precursor at 10 Pa, and some vibrations only estimated. They can't exceed the collisions, so methods that reach that limit agree whatever their barriers. The precursor's uptake is how often an empty site gains it for at least a second. Where the bound molecule stays that long, every collision is assumed to count, less any that a calculated saddle before that state turns back. Otherwise it's the collisions times the chance of its likeliest reaction that leaves its central atom there. It has a range where a product can fall back or carry that atom off, or where the whole molecule, if it ignored its neighbours, would fill most sites but leaves within a second, as the further step that uses that state up takes a second or no time. Where r²SCAN+rVV10 has a by-product leave within that second, its calculated exit is the further step, and gives no range. A method that gives a member such a range has no value for it, so the tallies leave it out, and can overstate the agreement. An H that splits off on a metal is assumed not to return. rev-vdW-DF2 and optB88-vdW are close kin, so their agreement shows little. A star marks what is bound to the surface, and ·H a molecule or ligand that has taken up a hydrogen. This method's transition states missed our check against measurements: r²SCAN+rVV10 put 18 of 19, mostly of small molecules on silicon and metals, lower against the gas than experiments do, and was off by 0.38 eV on average (76% of their mean size, or 3.7 decades in a rate at 250 °C), and rev-vdW-DF2 by 0.30 eV (59%). A second check judged r²SCAN+rVV10's mean errors by pass marks that we fixed beforehand. Its measurements are mostly of small molecules, and its desorptions mostly of weakly bound ones, near 200 K. The 55 free-energy barriers to desorption from metals were 22% off, mostly too high, which passes, but is no better than guessing one value for all (rev-vdW-DF2 was 30% off, mostly too low, and misses). Without Au and Ag r²SCAN+rVV10's error is 32%, which would miss. The 31 on bare oxides and graphite were 18% off, which passes (rev-vdW-DF2 was 29% off, and misses). The 20 prefactors of desorption were 1.5 decades off, mostly too high, which only just passes, but is no better than guessing one value for all. The 16 free-energy barriers to a first reaction on metals were 26% off, mostly too low, which misses (rev-vdW-DF2 was 26% off, mostly too low, and misses). The 14 free-energy barriers to a layer's decomposition on metals were 51% off, mostly too high, which misses, and is no better than guessing one value for all (rev-vdW-DF2 was 50% off, and misses). The worst was four times too high, in a perfect layer that left its fragments no free site, and 3 more layers gave no value. The 10 chances that a precursor reacts at a collision were 4.2 decades off, too high in 8, which misses, and is no better than guessing one value for all (rev-vdW-DF2 was 4.0 decades off, too high in 8, and misses). About half of those references are our estimates from the dose that saturates a face, whereas the calculation is for its best site. The 12 chances that H₂ or CH₄ reacts at a collision with a metal were 1.6 decades off, too high in 12, which passes (rev-vdW-DF2 was 1.0 decades off, too high in 10, and passes). The 43 full layers' densities were 27% off, which misses. On metals the outcome was right for 42 of 43 molecules that react on heating, and 18 of 27 that leave whole, which misses. Another 5 of its slowest cases hadn't ended. No rate was checked for a precursor of Mo, Ru or Hf, on a native oxide, or for any precursor on a layer. Such calculations failed our test of whether they predict a measured selectivity. A kinetic rule, which we fixed beforehand, turned their energies into a call of growth on one surface, on the other, or with no selectivity. It was right for 22 of 50 published cases (44%), where always saying “no selectivity” is right for 25. Of the 25 selective cases it got 6 and had 3 backwards, and it called 9 of the other 25 selective. Where all the functionals agreed it was right for 19 of 38. On 24 further cases it got 11, as does that same guess. This tests the slabs, the energies and that rule together, and says nothing of any one energy's accuracy. The simpler comparisons of rates that are given here weren't tested themselves, and neither they nor the methods' agreement should be read as a forecast of whether or where a film grows. Each surface is one small, ideal patch, which is taken to stay as it is. A rate is that of the most reactive site that was found, however scarce, so a face with few such sites can seem as reactive as one with many. Steps, grain boundaries, dirt, later reactions, the precursor's decomposition in the gas and the growth of nuclei are left out, so a ratio of first steps' rates isn't a film's selectivity."], "members": [{"member": "Cu₂O(100) with 5.6 bridging OH per nm² (a model of copper's native oxide)", "note": "By r²SCAN+rVV10, on oxidised Cu the precursor is taken up by reacting (O–H* + Ta(NMe₂)₅ → O–Ta(NMe₂)₄* + HNMe₂), at about 10^4 s⁻¹. On SiO₂ the precursor is taken up by reacting (O–H* + Ta(NMe₂)₅ → O–Ta(NMe₂)₄* + HNMe₂), at about 10^4 s⁻¹. Its calculated uptake is within tenfold on the two by r²SCAN+rVV10, optB88-vdW and HSE06-D3(BJ), but at least tenfold faster on SiO₂ by rev-vdW-DF2. It's over 1 s⁻¹ on both by all 4 methods. Its reaction on SiO₂ has these doubts. Another proposed path, which might be lower, came to nothing in DFT.", "r²SCAN+rVV10": 0.0, "rev-vdW-DF2": -3.0, "optB88-vdW": -0.1, "HSE06-D3(BJ)": 0.0}, {"member": "a disordered RuO₂ layer on Ru(0001), with 3.8 OH per nm² (a model of ruthenium's native oxide)", "note": "By r²SCAN+rVV10, on oxidised Ru the precursor binds by 2.5 eV and stays, and is assumed to be taken up at every collision, which is an upper limit, as any barrier on its way in is left out. On SiO₂ the precursor is taken up by reacting (O–H* + Ta(NMe₂)₅ → O–Ta(NMe₂)₄* + HNMe₂), at about 10^4 s⁻¹. Its calculated uptake is within tenfold on the two by all 3 methods. It's over 1 s⁻¹ on both by all 3 methods. Its reaction on SiO₂ has these doubts. Another proposed path, which might be lower, came to nothing in DFT.", "r²SCAN+rVV10": 0.0, "rev-vdW-DF2": 0.0, "optB88-vdW": 0.0}, {"member": "bare Co(0001)", "note": "By r²SCAN+rVV10, on Co(0001) the precursor is taken up by reacting (Ta(NMe₂)₅ → C₁₀H₂₉N₅Ta* + H*, by C–H scission), at about 10^4 s⁻¹. On Co(0001) that holds only if the H that it loses doesn't return. On SiO₂ the precursor is taken up by reacting (O–H* + Ta(NMe₂)₅ → O–Ta(NMe₂)₄* + HNMe₂), at about 10^4 s⁻¹. Its calculated uptake is within tenfold on the two by all 3 methods. It's over 1 s⁻¹ on both by all 3 methods. Its binding on Co(0001) has these doubts. The bound molecule comes within 2.8 Å of its periodic image, so its energy includes that contact. Its reaction on Co(0001) has these doubts. On its path the molecule comes near its periodic image, so the values include that contact. Its reaction energy is that of a lower form of the product, to which no way was calculated. Its reaction on SiO₂ has these doubts. Another proposed path, which might be lower, came to nothing in DFT.", "r²SCAN+rVV10": 0.0, "rev-vdW-DF2": 0.0, "optB88-vdW": 0.0}, {"member": "bare Cu(111)", "note": "By r²SCAN+rVV10, on Cu(111) the precursor is taken up by reacting (Ta(NMe₂)₅ → C₁₀H₂₉N₅Ta* + H*, by C–H scission), at about 10^4 s⁻¹. On Cu(111) that holds only if the H that it loses doesn't return, which is unlikely unless it reacts further, as the step is uphill in free energy even with that H gone as H₂. On SiO₂ the precursor is taken up by reacting (O–H* + Ta(NMe₂)₅ → O–Ta(NMe₂)₄* + HNMe₂), at about 10^4 s⁻¹. Its calculated uptake is within tenfold on the two by r²SCAN+rVV10 and optB88-vdW, but at least tenfold faster on SiO₂ by rev-vdW-DF2. It's over 1 s⁻¹ on both by all 3 methods. Its binding on Cu(111) has these doubts. The bound molecule comes within 2.6 Å of its periodic image, so its energy includes that contact. Its reaction on Cu(111) has these doubts. On its path the molecule comes near its periodic image, so the values include that contact. Its reaction on SiO₂ has these doubts. Another proposed path, which might be lower, came to nothing in DFT.", "r²SCAN+rVV10": 0.0, "rev-vdW-DF2": -1.8, "optB88-vdW": -0.1}, {"member": "bare Mo(110)", "note": "By r²SCAN+rVV10, on Mo(110) the precursor binds by 2.6 eV and stays, and is assumed to be taken up at every collision, which is an upper limit, as any barrier on its way in is left out. On Mo(110) its bound state already has a bond far longer than in the gas, and so is partly reacted. On SiO₂ the precursor is taken up by reacting (O–H* + Ta(NMe₂)₅ → O–Ta(NMe₂)₄* + HNMe₂), at about 10^4 s⁻¹. Its calculated uptake is within tenfold on the two by all 3 methods. It's over 1 s⁻¹ on both by all 3 methods. Its binding on Mo(110) has these doubts. The bound molecule has a bond far longer than in the gas (Ta–N, by 23%), so it's only loosely called whole. Its reaction on SiO₂ has these doubts. Another proposed path, which might be lower, came to nothing in DFT.", "r²SCAN+rVV10": 0.0, "rev-vdW-DF2": 0.0, "optB88-vdW": 0.0}, {"member": "bare Ru(0001)", "note": "By r²SCAN+rVV10, on Ru(0001) the precursor binds by 2.4 eV and stays, and is assumed to be taken up at every collision, which is an upper limit, as any barrier on its way in is left out. On SiO₂ the precursor is taken up by reacting (O–H* + Ta(NMe₂)₅ → O–Ta(NMe₂)₄* + HNMe₂), at about 10^4 s⁻¹. Its calculated uptake is within tenfold on the two by all 3 methods. It's over 1 s⁻¹ on both by all 3 methods. Its reaction on SiO₂ has these doubts. Another proposed path, which might be lower, came to nothing in DFT.", "r²SCAN+rVV10": 0.0, "rev-vdW-DF2": 0.0, "optB88-vdW": 0.0}, {"member": "bare TiN(100)", "note": "By r²SCAN+rVV10, on TiN(100) the precursor is taken up by reacting (Ta(NMe₂)₅ → Ta(NMe₂)₄* + NMe₂*), at very roughly 10^4 s⁻¹. On TiN(100) the top is approximate, so the rate is rough. On SiO₂ the precursor is taken up by reacting (O–H* + Ta(NMe₂)₅ → O–Ta(NMe₂)₄* + HNMe₂), at about 10^4 s⁻¹. Its calculated uptake is within tenfold on the two by r²SCAN+rVV10 and optB88-vdW, but at least tenfold faster on SiO₂ by rev-vdW-DF2. It's over 1 s⁻¹ on both by r²SCAN+rVV10 and optB88-vdW. Its binding on TiN(100) has these doubts. The bound molecule comes within 2.3 Å of its periodic image, so its energy includes that contact. Its reaction on TiN(100) has these doubts. Its top is a saddle that a separate search of ours found, and wasn't converged again here. On its path the molecule comes near its periodic image, so the values include that contact. Its reaction on SiO₂ has these doubts. Another proposed path, which might be lower, came to nothing in DFT.", "r²SCAN+rVV10": 0.0, "rev-vdW-DF2": -4.4, "optB88-vdW": -0.8}, {"member": "bare cubic TaN(100), distorted", "note": "By r²SCAN+rVV10, on TaN(100) the precursor binds by 3.4 eV and stays, and is assumed to be taken up at every collision, which is an upper limit, as any barrier on its way in is left out. On TaN(100) its bound state already has a bond far longer than in the gas, and so is partly reacted. On TaN(100) the face has to rearrange to reach its bound state. On SiO₂ the precursor is taken up by reacting (O–H* + Ta(NMe₂)₅ → O–Ta(NMe₂)₄* + HNMe₂), at about 10^4 s⁻¹. Its calculated uptake is within tenfold on the two by all 3 methods. It's over 1 s⁻¹ on both by all 3 methods. Its binding on TaN(100) has these doubts. The face has rearranged under the bound molecule, in that 2 of its Ta–N bonds parted. The binding includes that, and no barrier to it was searched for. The bound molecule has a bond far longer than in the gas (Ta–N, by 21%), so it's only loosely called whole. The single point of the bound molecule has a force of 0.13 eV/Å, where the run that made its structure had 0.03. That run had no spin, and the single point has moments. The program warned of the electronic state or energy of the bound molecule (changed order). Its reaction on SiO₂ has these doubts. Another proposed path, which might be lower, came to nothing in DFT. Our TaN(100) has only three planes, which may be too few. ", "r²SCAN+rVV10": 0.0, "rev-vdW-DF2": 0.0, "optB88-vdW": 0.0}]}, {"quantity": "the precursor's binding energy on the first clean surface less that on the second, in eV, which is negative where the first binds it more strongly", "methods_and_checks": ["Plane-wave PAW DFT, on periodic slabs. Learned potentials quenched any glass and proposed the poses and paths, and r²SCAN+rVV10 refined the lowest, so it gives the structures, bond lengths and charges. The other functionals' energies are single points on those structures, with hybrids only where the slab has a gap. A lower pose or path may exist, and only a few sorts of first reaction were searched. This method's transition states missed our check against measurements: r²SCAN+rVV10 put 18 of 19, mostly of small molecules on silicon and metals, lower against the gas than experiments do, and was off by 0.38 eV on average (76% of their mean size, or 3.7 decades in a rate at 250 °C), and rev-vdW-DF2 by 0.30 eV (59%). A second check judged r²SCAN+rVV10's mean errors by pass marks that we fixed beforehand. Its measurements are mostly of small molecules, and its desorptions mostly of weakly bound ones, near 200 K. The 55 free-energy barriers to desorption from metals were 22% off, mostly too high, which passes, but is no better than guessing one value for all (rev-vdW-DF2 was 30% off, mostly too low, and misses). Without Au and Ag r²SCAN+rVV10's error is 32%, which would miss. The 31 on bare oxides and graphite were 18% off, which passes (rev-vdW-DF2 was 29% off, and misses). The 20 prefactors of desorption were 1.5 decades off, mostly too high, which only just passes, but is no better than guessing one value for all. The 16 free-energy barriers to a first reaction on metals were 26% off, mostly too low, which misses (rev-vdW-DF2 was 26% off, mostly too low, and misses). The 14 free-energy barriers to a layer's decomposition on metals were 51% off, mostly too high, which misses, and is no better than guessing one value for all (rev-vdW-DF2 was 50% off, and misses). The worst was four times too high, in a perfect layer that left its fragments no free site, and 3 more layers gave no value. The 10 chances that a precursor reacts at a collision were 4.2 decades off, too high in 8, which misses, and is no better than guessing one value for all (rev-vdW-DF2 was 4.0 decades off, too high in 8, and misses). About half of those references are our estimates from the dose that saturates a face, whereas the calculation is for its best site. The 12 chances that H₂ or CH₄ reacts at a collision with a metal were 1.6 decades off, too high in 12, which passes (rev-vdW-DF2 was 1.0 decades off, too high in 10, and passes). The 43 full layers' densities were 27% off, which misses. On metals the outcome was right for 42 of 43 molecules that react on heating, and 18 of 27 that leave whole, which misses. Another 5 of its slowest cases hadn't ended. No rate was checked for a precursor of Mo, Ru or Hf, on a native oxide, or for any precursor on a layer. These are calculated steps on ideal slabs, and no forecast of whether or where a film grows, even where the methods agree. A rule that we built on such steps called 22 of 50 published cases of selective deposition rightly (44%), where always saying “no selectivity” gets 25."], "members": [{"member": "Cu₂O(100) with 5.6 bridging OH per nm² (a model of copper's native oxide)", "r²SCAN+rVV10": 0.01, "rev-vdW-DF2": 0.27, "optB88-vdW": 0.27, "HSE06-D3(BJ)": -0.03}, {"member": "a disordered RuO₂ layer on Ru(0001), with 3.8 OH per nm² (a model of ruthenium's native oxide)", "r²SCAN+rVV10": -1.27, "rev-vdW-DF2": -0.91, "optB88-vdW": -0.98}, {"member": "bare Co(0001)", "note": "Its binding on Co(0001) has these doubts. The bound molecule comes within 2.8 Å of its periodic image, so its energy includes that contact.", "r²SCAN+rVV10": -0.16, "rev-vdW-DF2": -0.06, "optB88-vdW": 0.01}, {"member": "bare Cu(111)", "note": "Its binding on Cu(111) has these doubts. The bound molecule comes within 2.6 Å of its periodic image, so its energy includes that contact.", "r²SCAN+rVV10": -0.08, "rev-vdW-DF2": 0.09, "optB88-vdW": 0.15}, {"member": "bare Mo(110)", "note": "Its binding on Mo(110) has these doubts. The bound molecule has a bond far longer than in the gas (Ta–N, by 23%), so it's only loosely called whole.", "r²SCAN+rVV10": -1.35, "rev-vdW-DF2": -0.99, "optB88-vdW": -0.53}, {"member": "bare Ru(0001)", "r²SCAN+rVV10": -1.15, "rev-vdW-DF2": -0.56, "optB88-vdW": -0.11}, {"member": "bare TiN(100)", "note": "Its binding on TiN(100) has these doubts. The bound molecule comes within 2.3 Å of its periodic image, so its energy includes that contact.", "r²SCAN+rVV10": -0.75, "rev-vdW-DF2": -0.34, "optB88-vdW": -0.3}, {"member": "bare cubic TaN(100), distorted", "note": "Its binding on TaN(100) has these doubts. The face has rearranged under the bound molecule, in that 2 of its Ta–N bonds parted. The binding includes that, and no barrier to it was searched for. The bound molecule has a bond far longer than in the gas (Ta–N, by 21%), so it's only loosely called whole. The single point of the bound molecule has a force of 0.13 eV/Å, where the run that made its structure had 0.03. That run had no spin, and the single point has moments. The program warned of the electronic state or energy of the bound molecule (changed order). Our TaN(100) has only three planes, which may be too few. ", "r²SCAN+rVV10": -2.12, "rev-vdW-DF2": -1.3, "optB88-vdW": -1.31}]}]}